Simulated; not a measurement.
{"formula": "SrPbSn2Br8", "space_group": "P2/m", "property": "band gap", "method": {"name": "HSE06, without phonons or spin–orbit coupling, but for the values that name the coupling", "program": "dft", "known_error": "In our tests on ten halides of Tl or Pb, HSE06 without spin–orbit coupling missed the measured gap by 0.3 eV on average, either way."}, "notes": ["HSE06's band edges were sought on its k-mesh, at points where the ground state's bands lie at or near their edges, and where its own levels pointed to a narrower gap. So a place that symmetry doesn't fix is usually taken from those bands, and is only rough.", "The change that spin–orbit coupling makes to the gap is from HSE06 made self-consistent with it.", "In our tests on five halides of Tl or Pb, HSE06's gap with the coupling was 0.4 to 1.0 eV narrower than the measured one.", "Coordinates of k are in the reciprocal axes of the conventional cell."], "structure": {"cell": {"a": 6.779, "b": 8.926, "c": 7.052, "beta": 90.22}, "sites": [["Sr", "1a", 0, 0, 0], ["Pb", "1b", 0, 0.5, 0], ["Sn", "2l", 0.5, 0.251, 0.5], ["Br", "2m", 0.2507, 0, 0.6429], ["Br", "2n", 0.2492, 0.5, 0.6447], ["Br", "4o", 0.2571, 0.2515, 0.1496]], "relaxed_in": "r²SCAN+rVV10", "starting_structure": "a calculated one from the Alexandria database"}, "values": {"band_gap_eV": 2.88, "gap_type": "indirect", "valence_top_at": "zone-boundary point k = (0, 0.5, 0)", "conduction_bottom_at": "Γ", "least_direct_gap_eV": 3.17, "least_direct_gap_at": "near k = (0.31, 0, 0.04)", "band_gap_with_spin_orbit_eV": 2.62, "least_direct_gap_with_spin_orbit_eV": 2.82}, "ground_state": {"method": "r²SCAN+rVV10", "program": "dft", "energy_above_hull_meV_per_atom": 57, "band_gap_eV": 2.45, "band_gap_with_spin_orbit_eV": 2.23, "magnetic_order": "none"}, "run_times": {"this_property": ["HSE06 single point with band energies, 2 runs (12 atoms): 9 s (8 k-points, bands at 3 k-points) and 31 s (24 k-points, bands at 7 k-points) on 16 vCPUs (Intel Xeon).", "HSE06+SOC single point with band energies (12 atoms, 8 k-points, bands at 3 k-points): 82 s on 16 vCPUs (Intel Xeon).", "Together these used 33 vCPU-minutes."]}}